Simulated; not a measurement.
{"formula": "Sc4Ni2PtZn", "space_group": "R-3m", "property": "plasma frequency and Fermi velocity", "method": {"name": "r²SCAN", "program": "The DFT code and BoltzTraP2 26.3.1", "known_error": "In our tests on 28 metals, its plasma frequencies missed the measured ones by 13% in the median and were mostly too high, most of all in the magnets Fe and FeSn, at 1.7 and 2.6 times the measured."}, "notes": ["BoltzTraP2 interpolated the bands from 1248 irreducible k-points. The sums over the Fermi surface are at 300 K, without spin–orbit coupling. The plasma frequency is Drude's, unscreened. All electrons are taken to have one mean free path λ, which isn't calculated. Correlations that make electrons heavier are left out.", "These are the figures of the magnetic order that is given, and can change much with that order."], "caution": "The crystal's structure or ground state is in some doubt; see the notes after the results.", "structure": {"cell": {"a": 4.561, "c": 22.434}, "sites": [["Sc", "6c", 0, 0, 0.1241], ["Sc", "6c", 0, 0, 0.3743], ["Ni", "6c", 0, 0, 0.2477], ["Pt", "3a", 0, 0, 0], ["Zn", "3b", 0, 0, 0.5]], "relaxed_in": "r²SCAN", "starting_structure": "a calculated one from the Alexandria database"}, "values": {"plasma_frequency_eV": 3.59, "rms_fermi_velocity_1e5_m_per_s": 3.68, "resistivity_times_mean_free_path_1e-16_ohm_m2": 15.3, "lowest_plasma_frequency_eV": 3.56, "highest_plasma_frequency_eV": 3.66, "resistivity_times_mean_free_path_along_best_axis_1e-16_ohm_m2": 15.2, "resistivity_times_mean_free_path_along_worst_axis_1e-16_ohm_m2": 15.5}, "ground_state": {"method": "r²SCAN", "program": "dft", "energy_above_hull_meV_per_atom": 36, "magnetic_order": "antiferromagnetic"}, "notes_on_the_results": {"notes": ["The plasma frequency is 3.56 eV in the ab plane and 3.66 along c, with a root mean square of 3.59. On their own k-mesh, these sums have 0.61 states per eV and atom at the Fermi level.", "The resistivity times λ is 15.2 × 10⁻¹⁶ Ω m² in the ab plane and 15.5 along c, with a harmonic mean of 15.3.", "The remaining notes are on the crystal's structure and ground state.", "DFT often gives a metal weak moments that the real one lacks, so this one's may not be real."]}, "run_times": {"this_property": ["r²SCAN single point with band energies, 8 runs (8 atoms, 864 k-points, spin-polarised): from 22 s (bands at 58 k-points) to 58 s (bands at 624 k-points) on 16 vCPUs (AMD EPYC), summing to 5.3 min.", "BoltzTraP2, band interpolation and Boltzmann transport, 4 runs (8 atoms): from 6 s (10 bands, 396 irreducible k-points) to 11 s (10 bands, 1,248 irreducible k-points) on 4 vCPUs (AMD EPYC), summing to 32 s.", "Together these used 87 vCPU-minutes."]}}